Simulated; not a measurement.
{"formula": "BaV4O8", "space_group": "C2/m", "property": "band gap and magnetic moments under pressure", "method": {"name": "r²SCAN+U (U = 1 eV on V), from cells of slightly less and more volume with the shape and atoms relaxed, at 0 K", "program": "dft", "known_error": "In our tests of r²SCAN on nine mostly stiff crystals without moments, the gap's dE/d ln V was on average 1.0 eV from the measured one and its dE/dP 7 meV per GPa, though a soft crystal's error per GPa can be many times that, and those tests say nothing of a magnet's slopes."}, "notes": ["The remaining notes are on the crystal's structure and ground state.", "In our tests on oxides, the gap in r²SCAN with a U missed measured ones by 0.5 eV on average, and was about as often too wide as too narrow.", "r²SCAN+U can choose the wrong magnetic order, or give one to a crystal that really has none."], "caution": "Some of these results are doubtful; see the notes after them.", "values": {"gap_slope_with_pressure_meV_per_GPa": null, "gap_slope_with_log_volume_eV": null, "least_direct_gap_slope_with_log_volume_eV": 1.72, "log_moment_slope_with_log_volume": 0.04, "hydrostatic_bulk_modulus_GPa": 76.2}, "structure": {"cell": {"a": 10.037, "b": 5.948, "c": 8.062, "beta": 128.11}, "sites": [["Ba", "2a", 0, 0, 0], ["V", "4h", 0, 0.2584, 0.5], ["V", "4i", 0.256, 0, 0.529], ["O", "4i", 0.1678, 0, 0.6665], ["O", "4i", 0.3309, 0, 0.3461], ["O", "8j", 0.0907, 0.2452, 0.3377]], "relaxed_in": "r²SCAN+U (U = 1 eV on V)", "starting_structure": "a calculated one from the Alexandria database"}, "ground_state": {"method": "r²SCAN+U", "program": "dft", "energy_above_hull_meV_per_atom": 93, "band_gap_eV": 0.45, "magnetic_order": "ferromagnetic", "kind_of_order_is_decided_in_this_method": false}, "notes_on_the_results": {"notes": ["With 2% less and more volume (steps of 0.02 in ln V), and the shape and atoms relaxed, in the same magnetic order, the pressure changes by +1.59 and −1.46 GPa, which is a bulk modulus of 76.2 GPa. Each 1% of volume changes a by 0.21%, b by 0.30% and c by 0.31%, and the angles too.", "The r²SCAN+U gap changes by −36 meV when squeezed and by +26 meV when stretched. Those make no single slope, as the bottom of the conduction bands moves to another k-point when squeezed. The squeezed side alone gives a dE/d ln V of 1.79 eV and the stretched side 1.30, and neither counts as a result.", "The least direct gap changes by −31 meV when squeezed and by +38 meV when stretched, so its dE/d ln V is 1.72 eV and its dE/dP is −22.5 meV per GPa.", "The integral of the spin density's size, which is 0.49 μB per atom, changes by −0.07% when squeezed and by +0.10% when stretched, so d ln m/d ln V is 0.04. The net moment doesn't change.", "The remaining notes are on the crystal's structure and ground state.", "Another structure of this formula, one built by analogy in space group C2/m too but with its atoms arranged differently, lies 34 meV per atom below the crystal.", "The magnetic order is undecided, since the lowest states are too close to rank with confidence."]}, "run_times": {"this_property": ["r²SCAN+U relaxation in a fixed cell, 9 runs (13 atoms, 216 k-points, spin-polarised): from 29 s (4 steps) to 79 s (7 steps) on 16 vCPUs (AMD EPYC), summing to 7.1 min.", "r²SCAN+U single point with band energies, 3 runs (13 atoms, 216 k-points, spin-polarised): from 19 s (bands at 63 k-points) to 22 s (bands at 62 k-points) on 16 vCPUs (AMD EPYC), summing to 62 s.", "Together these used 2.2 vCPU-hours."]}}